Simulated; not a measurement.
{"formula": "YbCuSi", "space_group": "P6_3/mmc", "property": "surface energy and work function", "of": {"face": "(1 0 -1 0)", "termination": "half a plane of CuSi, with half a plane of CuSi at 1.17 Å and 2 Yb at 2.34 Å beneath it as cut"}, "method": {"name": "r²SCAN on a slab", "program": "dft", "known_error": "In our r²SCAN tests on four faces of Fe and Ni, work functions were 0.25 to 1.0 eV too low, and Fe's mean surface energy matched measurement; other magnets' are untested."}, "notes": ["The slab was started in the crystal's magnetic order, and no other was tried at the face.", "Its f electrons can settle in other orbitals than the crystal's, which isn't checked directly. In our tests that moved a metal's surface energy by about 0.1 J/m², and made an oxide's far too high.", "The surface stress is rough: in our test on one face of a metal, it went from 0.8 to 1.9 N/m with the mesh and the thickness.", "The moments are sizes, for each element's outermost atoms, however deep those lie. Each is within a sphere whose radius is about 0.4 of its atom's shortest bond, so a change in that bond at the face changes the value by that alone.", "The cut isn't flat, but goes round some atoms.", "The cut breaks 18.9 Yb–Cu (3.05 Å), 18.9 Yb–Si (3.05 Å) and 6.3 Cu–Si (2.34 Å) bonds per nm², for the two new faces together.", "The slab is bare and stoichiometric. A learned potential (PET-OMat) chose its cut and starting positions, from which r²SCAN relaxed it, with its middle held. A reconstruction may have been missed, and no other thickness was tried.", "The values leave out spin–orbit coupling.", "The remaining notes are on the crystal's structure and ground state.", "r²SCAN binds trivalent Yb too weakly, by about 0.6 eV for each Yb atom beyond its usual error, and divalent YbCl₂ by 0.4, in our tests against measurement. It also puts Yb's filled 4f levels too high, which narrows the gap of a compound of divalent Yb or closes it."], "caution": "The crystal's structure or ground state is in some doubt; see the notes after the results.", "structure": {"cell": {"a": 4.059, "c": 7.824}, "sites": [["Yb", "2a", 0, 0, 0], ["Cu", "2c", "1/3", "2/3", 0.25], ["Si", "2d", "1/3", "2/3", 0.75]], "relaxed_in": "r²SCAN", "starting_structure": "a measured one from the Crystallography Open Database", "slab": {"atoms": 36, "thickness_A": 10.5, "surface_cell": {"a": 4.06, "b": 15.65, "gamma": 90.0}}}, "values": {"surface_energy_J_per_m2": 1.65, "work_function_eV": 4.03, "tensile_surface_stress_averaged_over_directions_N_per_m": 0.7, "outer_atoms_move_out_from_slab_middle_A": {"Cu": -0.15, "Si": -0.15}, "moment_within_spheres_of_topmost_atoms_μB": {"Yb": 0.19}, "their_moment_within_spheres_in_the_crystal_μB": {"Yb": 0.4}}, "ground_state": {"method": "r²SCAN", "program": "dft", "energy_above_hull_meV_per_atom": 0, "magnetic_order": "antiferromagnetic", "kind_of_order_is_decided_in_this_method": false}, "notes_on_the_results": {"notes": ["Relaxing forms new Cu–Si bonds of 2.41 Å in place of severed ones.", "Another cut of this face gives 1.79 J/m².", "The remaining notes are on the crystal's structure and ground state.", "Its volume ends 6% larger and its cell's c ends 9% longer than in the measured structure from which it began, which is beyond the usual error.", "Learned potentials relaxed some other structures of this formula and put them higher, and DFT didn't calculate them, so one may still be lower.", "The magnetic order is undecided, since the lowest states are too close to rank with confidence. DFT often gives a metal weak moments that the real one lacks, so this one's may not be real.", "Spin–orbit coupling takes the ground state's density of states at the Fermi level from 1.56 to 2.17 per eV per atom. So large a change may come from a sharp peak, and is then unreliable.", "Spin–orbit coupling takes the ground state's largest spin moment from 0.41 to 0.26 μB."]}, "run_times": {"this_property": ["The learned potential PET-OMat, first guess at the structure, which DFT may not use (12 atoms): 8 s on 4 vCPUs (AMD EPYC).", "The learned potential PET-OMat, screening and relaxations of candidate slabs, 3 runs (at most 96 atoms): from 31 s (1 face) to 6.1 min (13 faces) on 16 vCPUs (AMD EPYC), summing to 7.8 min.", "r²SCAN relaxation in a fixed cell, 7 runs (spin-polarised, cell with vacuum): from 32 s (12 atoms, 81 k-points, 5 steps) to 14 min (60 atoms, 18 k-points, 7 steps) on 16 vCPUs, summing to 34 min.", "r²SCAN single point, 9 runs (spin-polarised): from 28 s (12 atoms, 196 k-points, cell with vacuum) to 25 min (60 atoms, 42 k-points, cell with vacuum) on 16 vCPUs, summing to 54 min.", "Together these used 26 vCPU-hours.", "These runs were for 5 cuts of its faces together."]}}